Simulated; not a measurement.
{"formula": "Zr3Au4Ge4", "space_group": "Pm", "property": "plasma frequency and Fermi velocity", "method": {"name": "r²SCAN", "program": "The DFT code and BoltzTraP2 26.3.1", "known_error": "In our tests on 28 metals, its plasma frequencies missed the measured ones by 13% in the median and were mostly too high, most of all in the magnets Fe and FeSn, at 1.7 and 2.6 times the measured."}, "notes": ["BoltzTraP2 interpolated the bands from 698 irreducible k-points. The sums over the Fermi surface are at 300 K, without spin–orbit coupling. The plasma frequency is Drude's, unscreened. All electrons are taken to have one mean free path λ, which isn't calculated. Correlations that make electrons heavier are left out."], "caution": "Some of these results are doubtful; see the notes after them.", "values": {"plasma_frequency_eV": 1.01, "rms_fermi_velocity_1e5_m_per_s": 2.1, "resistivity_times_mean_free_path_1e-16_ohm_m2": 116, "lowest_plasma_frequency_eV": 0.9, "highest_plasma_frequency_eV": 1.12, "resistivity_times_mean_free_path_along_best_axis_1e-16_ohm_m2": 92.1, "resistivity_times_mean_free_path_along_worst_axis_1e-16_ohm_m2": 141}, "structure": {"cell": {"a": 6.666, "b": 4.04, "c": 7.884, "beta": 89.76}, "sites": [["Zr", "1a", 0, 0, 0], ["Zr", "1a", 0.4936, 0, 0.1264], ["Zr", "1b", 0.5619, 0.5, 0.497], ["Au", "1a", 0.3851, 0, 0.7455], ["Au", "1a", 0.8757, 0, 0.3828], ["Au", "1b", 0.1791, 0.5, 0.2615], ["Au", "1b", 0.6753, 0.5, 0.862], ["Ge", "1a", 0.2806, 0, 0.4387], ["Ge", "1a", 0.824, 0, 0.6951], ["Ge", "1b", 0.2693, 0.5, 0.9338], ["Ge", "1b", 0.7753, 0.5, 0.1804]], "relaxed_in": "r²SCAN", "starting_structure": "a calculated one from the Open Quantum Materials Database"}, "ground_state": {"method": "r²SCAN", "program": "dft", "energy_above_hull_meV_per_atom": 75, "magnetic_order": "none"}, "notes_on_the_results": {"notes": ["The plasma frequency is 1.12 eV at 23° from [101], 0.99 along b and 0.90 at 13° from [10−1], with a root mean square of 1.01. On their own k-mesh, these sums have 0.17 states per eV and atom at the Fermi level.", "The resistivity times λ is 92.1 × 10⁻¹⁶ Ω m² at 16° from [101], 128 along b and 141 at 6° from [10−1], with a harmonic mean of 116.", "In this method it has few carriers, whose number rests on a slight overlap of the bands, so these figures are only rough."]}, "run_times": {"this_property": ["r²SCAN single point with band energies, 5 runs (11 atoms, 210 k-points): from 17 s (bands at 258 k-points) to 71 s (bands at 698 k-points) on 16 vCPUs, summing to 2.6 min.", "BoltzTraP2, band interpolation and Boltzmann transport, 3 runs (11 atoms, 4 bands): from 2 s (95 irreducible k-points) to 3 s (698 irreducible k-points) on 4 vCPUs (Intel Xeon), summing to 7 s.", "Together these used 42 vCPU-minutes."]}}